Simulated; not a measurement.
{"formula": "KNiRuBr6", "space_group": "P312", "property": "magnetic ground state among collinear orders", "method": {"name": "r²SCAN+U+rVV10 (U = 2.4 eV on Ni)", "program": "dft", "known_error": "On oxides and halides with a U in our tests, it told rightly whether a magnet has a net moment or is an antiferromagnet in 158 of 184, missed measured ordered moments by 0.3 μB on average, and gave an order to 10 of 11 that really have none. Its competing phases and elements may have used any of our builds. Put on one zero, their energies agreed within 0.13 meV per atom in nine of ten, but about one magnetic run in fifty ended in another state."}, "notes": ["The moments are spins alone, and a site's is that within a sphere whose radius is about 0.4 of its atom's shortest bond. That holds only a third to three quarters of a 4d or 5d ion's spin."], "caution": "Some of these results are doubtful; see the notes after them.", "structure": {"cell": {"a": 6.532, "c": 7.177}, "sites": [["K", "1a", 0, 0, 0], ["Ni", "1d", "1/3", "2/3", 0.5], ["Ru", "1f", "2/3", "1/3", 0.5], ["Br", "6l", 0.3688, 0.0046, 0.2991]], "relaxed_in": "r²SCAN+U+rVV10 (U = 2.4 eV on Ni)", "starting_structure": "a calculated one from the Alexandria database"}, "values": {"magnetic_order": "antiferromagnetic", "kind_of_order_is_decided_in_this_method": true, "net_moment_μB_per_formula_unit": 0.0, "site_moments_μB": {"Ni": [1.63, -1.63], "Ru": [0.74, -0.74], "Br": [0.07, -0.07, 0.04, -0.04]}, "list_of_orders_from_another_structure_or_filling": [{"order": "spins opposed in half of the Ni–Ru pairs at 3.77 Å and all of the Ni–Ni pairs at 7.19 Å", "energy_meV_per_magnetic_atom": -58}, {"order": "the ground state's order (spins opposed in 1/3 of the Ni–Ru pairs at 3.77 Å and all of the Ni–Ni pairs at 7.19 Å)", "energy_meV_per_magnetic_atom": -57}, {"order": "spins opposed in 1/3 of the Ni–Ru pairs at 3.77 Å and none of the Ni–Ni pairs at 7.19 Å", "energy_meV_per_magnetic_atom": -57}, {"order": "Ni opposed to Ru (spins opposed in all of the Ni–Ru pairs at 3.77 Å and none of the Ni–Ni pairs at 7.19 Å)", "energy_meV_per_magnetic_atom": -1.7}, {"order": "parallel spins", "energy_meV_per_magnetic_atom": 0}]}, "ground_state": {"method": "r²SCAN+U+rVV10", "program": "dft", "energy_above_hull_meV_per_atom": 45}, "notes_on_the_results": {"notes": ["By their coarse meshes of k-points, the list's energies can be several meV off.", "Spins are opposed in 1/3 of the Ni–Ru pairs at 3.77 Å. The spins form (101) layers 1.5 to 3.0 Å apart, two up and two down.", "This is the lowest state found from 14 collinear starts. The list's distances and energies, per Ni or Ru atom, are from rougher runs with fewer k-points, on the structure to which parallel spins first relaxed. With the two compared states relaxed and with the full k-points, this state lies 4.1 meV per Ni or Ru atom below parallel spins. The order that is lowest in the list ends 1.3 meV per Ni or Ru atom above this one. The list leaves out further states, from −56 up. In the list, the states at −1.7 and 0 are metals.", "Parallel spins gain 59 meV per Ni or Ru atom on leaving the crystal's symmetry, under which the electrons share a degenerate level's orbitals equally. That comes from filling some of those orbitals rather than others, together with the distortion, and mostly from the filling if the atoms hardly move. The comparison of the orders allows for it.", "In its magnetic order, a distortion strains the crystal by up to 0.5% and shifts atoms by up to 0.03 Å, which is averaged out in the structure that is given. Before that averaging, Ru has 6 Br (2 at 2.48, 2 at 2.52 and 2 at 2.53 Å).", "The list is from before parallel spins gained 59 meV per Ni or Ru atom, so its differences hold much of that gain, and aren't couplings of the spins.", "The crystal has moments on Ru, which has no U, and in our tests on such compounds the gap in r²SCAN+U+rVV10 was typically a third of HSE06's.", "The ground state leaves out spin–orbit coupling, which is strong on Ru, and can change or remove the moments, and with them the order and any gap."]}}